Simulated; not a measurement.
{"formula": "LuCoGe", "space_group": "Pnma", "property": "altermagnetism and spin splitting", "method": {"name": "r²SCAN", "program": "dft", "known_error": "Its classing of a given order agreed with a second analysis for all 137 antiferromagnets in our tests, so it is as sure as the calculated order and structure."}, "notes": ["In the calculated order, spins are opposed in half of the Co–Co pairs at 3.09 Å and in all at 4.16 Å. The real crystal's pattern can be another.", "The remaining notes are on the crystal's structure and ground state.", "r²SCAN can give a metal moments that are too large, or that the real one lacks, and can choose the wrong order."], "caution": "The crystal's structure or ground state is in some doubt; see the notes after the results.", "structure": {"cell": {"a": 6.752, "b": 4.162, "c": 7.116}, "sites": [["Lu", "4c", 0.0108, 0.25, 0.2018], ["Co", "4c", 0.344, 0.25, 0.9377], ["Ge", "4c", 0.2078, 0.25, 0.6038]], "relaxed_in": "r²SCAN", "starting_structure": "a calculated one from the Materials Project"}, "values": {"is_altermagnet": false, "largest_spin_moment_within_a_sphere_μB": 1.12, "best_other_order_less_best_altermagnet_meV_per_magnetic_atom": -6.0}, "ground_state": {"method": "r²SCAN", "program": "dft", "energy_above_hull_meV_per_atom": 0, "magnetic_order": "antiferromagnetic"}, "notes_on_the_results": {"notes": ["It isn't an altermagnet, since a translation takes one spin's atoms to the other's, which makes the two spins' bands the same at every k-point. Of the orders that were searched, the best altermagnet lies 6 meV per Co higher. That compares the best order of each sort on the structure and k-points of the search's rougher runs, and so leaves out what each gains by relaxing.", "The remaining notes are on the crystal's structure and ground state.", "Learned potentials relaxed some other structures of this formula and put them higher, and DFT didn't calculate them, so one may still be lower.", "In its magnetic order, a distortion strains the crystal by up to 0.4% and shifts atoms by up to 0.01 Å, which is averaged out in the structure that is given."]}}